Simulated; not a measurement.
{"material": "amorphous B₅₈Na₁₈Si₁₈Zn₆ oxide", "nominal_atomic_percent": {"B": 24.37, "Na": 7.56, "O": 57.98, "Si": 7.56, "Zn": 2.52}, "how_its_cells_were_made": "The learned potential PET-MAD-S 1.6 cooled 6 melts of about 100 atoms (starting temperature 2900 to 4400 K) at 79 to 120 K/ps, with its pressure corrected to DFT's, to 45% of their starting temperature, and then to 300 K in a few ps. VASP, in r²SCAN+rVV10 without spin, then relaxed each glass's atoms and volume at 0 K. Springs kept the hot anions from pairing. So fast a quench leaves more disorder than a real glass has, and the composition may really crystallise or unmix.", "cell": "Number 2 of 6. One cell's values scatter about the glass's.", "atoms_in_the_cell": {"B": 25, "Na": 7, "O": 58, "Si": 7, "Zn": 3}, "structure": {"method": "A learned potential's quench, last relaxed in r²SCAN+rVV10 by our DFT code.", "cubic_cell_side_angstrom": 10.58, "positions_angstrom": {"B": [[9.32, 1.29, 2.2], [3.87, 7.93, 10.54], [3.62, 7.46, 4.25], [4.97, 10.42, 7.2], [7.6, 2.4, 6.86], [8.08, 8.46, 10.2], [3.25, 9.49, 5.62], [3.69, 3.5, 5.86], [4.51, 6.48, 8.37], [1.78, 0.07, 3.91], [6.2, 7.21, 0.41], [1.3, 6.49, 3.81], [8.31, 9.72, 1.72], [0.34, 5.47, 1.81], [4.06, 4.42, 9.44], [3.55, 0.81, 2.18], [6.36, 7.1, 7.08], [2.37, 6.17, 9.48], [4.84, 5.51, 6.22], [1.19, 1.62, 8.23], [0.25, 10.06, 1.89], [7.82, 8.91, 4.03], [2.39, 9.97, 0.52], [7.36, 10.56, 6.19], [9.44, 4.23, 0.53]], "Na": [[5.53, 10.47, 0.03], [6.92, 4.11, 9.68], [6.47, 0.91, 3.62], [8.14, 6.69, 2.38], [10.37, 10.32, 5.6], [1.34, 2.39, 0.53], [9.96, 5.8, 8.49]], "O": [[2.75, 0.61, 1.04], [9.39, 5.76, 6.15], [1.33, 5.6, 2.77], [4.17, 2.74, 6.9], [9.03, 8.45, 9.16], [9.3, 4.04, 9.79], [2.49, 1.58, 8.66], [7.61, 7.63, 7.1], [6.63, 3.14, 3.06], [5.91, 6.27, 1.35], [7.51, 7.24, 10.5], [3.08, 0.54, 3.42], [7.77, 9.57, 0.32], [10.15, 6.49, 1.41], [10.51, 3.54, 5.31], [6.07, 10.03, 6.54], [7.5, 2.3, 8.22], [0.88, 1.75, 6.89], [3.94, 4.61, 1.83], [8.26, 4.31, 1.3], [3.44, 7.1, 9.21], [2.5, 3.26, 5.28], [2.38, 6.94, 4.48], [10.52, 0.9, 1.69], [4.51, 4.49, 5.37], [7.76, 10.0, 4.84], [9.23, 2.48, 2.87], [2.74, 4.81, 9.52], [8.19, 0.54, 2.08], [0.25, 1.54, 9.18], [1.13, 6.59, 9.61], [5.3, 8.1, 10.53], [4.03, 8.54, 4.98], [4.49, 6.87, 3.38], [8.4, 10.22, 7.2], [8.05, 3.61, 6.34], [7.47, 8.95, 2.7], [4.8, 1.3, 1.98], [9.66, 9.22, 1.75], [0.1, 4.24, 1.2], [0.99, 9.82, 3.07], [5.05, 5.33, 9.21], [9.98, 8.22, 6.6], [0.96, 1.28, 4.33], [3.94, 5.87, 7.19], [6.06, 6.15, 6.12], [5.52, 7.42, 8.07], [0.1, 6.94, 4.27], [5.0, 0.71, 8.32], [3.72, 10.07, 6.78], [7.35, 1.41, 5.96], [3.38, 7.1, 1.02], [8.58, 4.72, 3.91], [3.33, 9.25, 10.44], [2.05, 9.91, 5.17], [4.43, 3.07, 9.49], [1.1, 9.56, 0.66], [8.31, 7.7, 4.51]], "Si": [[8.71, 8.69, 7.57], [1.11, 2.43, 5.41], [9.58, 7.18, 5.38], [4.01, 2.0, 8.32], [8.09, 3.62, 2.79], [4.35, 6.15, 1.94], [9.12, 4.33, 5.4]], "Zn": [[4.95, 3.17, 2.26], [0.43, 7.8, 0.39], [9.18, 2.24, 8.93]]}}, "density": {"method": "The volume that VASP's r²SCAN+rVV10 gave after the learned potential's quench.", "known_error": "It was 4% from the measured density (root mean square) in 45 oxide glasses and dense films.", "g_per_cm3": 2.46}, "thermal_conductivity": {"method": "Calculated by the harmonic theory of Allen and Feldman, in r²SCAN+rVV10 without spin, by our plane-wave PAW DFT code. That relaxed the cell's atoms again at its volume, to 0.003 eV/Å, and found its force constants by perturbation theory, at 500 eV and Γ. They were interpolated to 4×4×4 wavevectors, with the long-ranged forces of the Born charges. A mode's diffusivity sums its couplings to the others by the heat flux, and we gave that sum's delta function a Gaussian's standard deviation of 1.8 meV, which is four spacings of the lower half of the modes. The modes have Bose–Einstein statistics, and the structure is frozen at every temperature. Anharmonicity, the long free paths of sound waves, any electrons' heat and a film's interfaces are left out.", "known_error": "It usually reads low, and it failed its check on films. For about 55 bulk oxide glasses at room temperature, it gave a median 0.8 of the measured value, and 0.65 to 1.1 for eight in ten. About a quarter of those were measured as diffusivities, which we multiplied by our own heat capacities. For 19 oxide and nitride films the median was 0.8 too, but that range was 0.5 to 1.6, and it predicted the changes between one laboratory's films no better than assuming none. In–Zn and In–Ga–Zn oxides read 0.45 to 0.75, and no oxide of Hf or Zr could be checked. Other temperatures are nearly unchecked, and the cold values can be much lower still, as Si₃N₄'s was at 100 K.", "cautions": ["Some of these results are doubtful; see the notes after them."], "at_300_k_w_per_m_k": 0.638, "along_x_y_and_z_at_300_k_w_per_m_k": [0.639, 0.675, 0.601], "by_temperature_w_per_m_k": {"100 K": 0.342, "150 K": 0.447, "200 K": 0.525, "250 K": 0.587, "300 K": 0.638, "400 K": 0.718, "500 K": 0.775, "600 K": 0.817}, "notes_on_the_results": {"cautions": ["In this cell, some interpolated modes away from Γ are imaginary, and are left out."]}}, "dielectric_response": {"method": "Perturbation theory in r²SCAN+rVV10 by our DFT code, on a shifted 2×2×2 mesh, with the ions' part from the harmonic modes at Γ. One soft mode can dominate that part in a cell.", "known_error": "These weren't themselves checked against measurements. In 356 oxide cells both constants were a median 2% above those of a method in VASP, whose static constant erred by about 25% against measured oxides. That one was 1.6 to 1.8 times too high for five of nine films with much La or Zr, and only 0.4 to 0.6 of the four highest measured constants, those of Nb₂O₅, SrTa₂O₆, LaLuO₃ and a bismuth borate.", "electronic_dielectric_constant": 2.35, "static_dielectric_constant": 5.76, "mean_born_charges_e": {"B": 2.22, "Na": 1.11, "O": -1.58, "Si": 3.24, "Zn": 1.88}}, "run_times": ["r²SCAN+rVV10 relaxation, perturbation theory with a field and Allen–Feldman sums in our DFT code (100 atoms): 333 s on 16 vCPUs (AMD EPYC)."]}